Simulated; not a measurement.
{"formula": "Sc5As4S", "space_group": "Immm", "property": "relaxed structure and formation energy", "method": {"name": "r²SCAN", "program": "dft", "known_error": "On compounds other than oxides and halides in our tests, it missed measured formation enthalpies by 0.06 eV per atom and volumes by 1.6% on average. Its competing phases and elements may have used any of our builds. Put on one zero, their energies agreed within 0.13 meV per atom in nine of ten, but about one magnetic run in fifty ended in another state."}, "notes": ["A learned potential took the relaxation's first steps, and DFT finished it. No distortion of lower symmetry was looked for, except any that an order of spins or orbitals brings, so the crystal may be unstable against one.", "The hull is built from a list of measured and predicted phases of these elements, in the same method. Most of those were relaxed by a learned potential and then loosely by DFT, which in a few left the potential's cell as it was.", "In our tests the cohesive energies of 22 transition metals missed by 0.4 eV per atom on average, and a compound carries its elements' errors in proportion.", "The states at the Fermi level are averaged over about 0.1 eV.", "A label such as Sc1 counts that element's sites, in the structure's order.", "The formation energy is relative to hcp Sc (ferromagnetic in r²SCAN, unlike the real metal; the moments lower that metal by about 40 meV per Sc atom), black As (not its usual form) and orthorhombic S₈."], "structure": {"cell": {"a": 3.839, "b": 5.425, "c": 19.173}, "sites": [["Sc", "2a", 0, 0, 0], ["Sc", "4i", 0, 0, 0.2001], ["Sc", "4i", 0, 0, 0.3998], ["As", "4j", 0.5, 0, 0.0989], ["As", "4j", 0.5, 0, 0.3014], ["S", "2d", 0.5, 0, 0.5]], "relaxed_in": "r²SCAN", "before_relaxation": {"source": "a calculated one from the Alexandria database", "space_group": "Immm", "cell": {"a": 3.842, "b": 5.439, "c": 19.236}, "sites": [["Sc", "2a", 0, 0, 0], ["Sc", "4i", 0, 0, 0.2003], ["Sc", "4i", 0, 0, 0.4006], ["As", "4j", 0.5, 0, 0.0991], ["As", "4j", 0.5, 0, 0.3016], ["S", "2d", 0.5, 0, 0.5]]}}, "values": {"formation_energy_eV_per_atom": -1.721, "energy_above_hull_meV_per_atom": 3, "cohesive_energy_eV_per_atom": 5.18, "band_gap_eV": 0.0, "states_at_fermi_level_per_eV_per_atom": 0.2, "unenhanced_sommerfeld_coefficient_mJ_per_K2_per_mol_of_atoms": 0.48, "density_g_per_cm3": 4.63, "volume_Å3_per_atom": 19.96, "magnetic_order": "none", "dimensions_of_bonding": 3, "is_polar": false, "nearest_neighbours_Å": {"Sc–As": 2.69, "Sc–S": 2.71}, "neighbours": {"Sc1": "4 As at 2.70 Å and 2 S at 2.71 Å [ScAs₄S₂ octahedron]", "Sc2": "6 As (2 at 2.71 and 4 at 2.73 Å) [ScAs₆ octahedron]", "Sc3": "4 As (2 at 2.69 and 2 at 2.71 Å) and 2 S at 2.72 Å [ScAs₄S₂ octahedron]", "As1": "6 Sc (2 at 2.70, 2 at 2.71 and 2 at 2.73 Å)", "As2": "6 Sc (2 at 2.69, 2 at 2.71 and 2 at 2.73 Å)", "S": "6 Sc (2 at 2.71 and 4 at 2.72 Å)"}, "shortest_distances_of_other_pairs_Å": {"Sc–Sc": 3.83}, "lowest_mixture_of_other_formulas": [{"formula": "Sc6As5S", "space_group": "C2/m", "share_of_atoms": 0.8, "formation_energy_eV_per_atom": -1.706, "structure_is_from": "Alexandria"}, {"formula": "Sc3As2S", "space_group": "Immm", "share_of_atoms": 0.2, "formation_energy_eV_per_atom": -1.797, "structure_is_from": "OQMD"}], "energy_above_that_mixture_meV_per_atom": 3}, "notes_on_the_results": {"notes": ["Through their 4 As and 2 S, Sc1 and Sc3 each share edges with 12 Sc, and corners with 6 Sc (Sc–S/As–Sc 179 to 180°). Through its 6 As, Sc2 shares edges with 12 Sc, and corners with 6 Sc (Sc–As–Sc 179°).", "Another structure of this formula, one built by analogy with a form of Sc₅P₄S, in space group I4/m, lies 5 meV per atom below the crystal, which counts as a tie, and has nearly the same volume.", "The relaxed crystal is itself among the listed phases, one from Alexandria.", "No lower state came from starting with parallel spins."]}, "run_times": {"relaxation_and_ground_state": ["The learned potential PET-MAD, first guess at the structure, which DFT may not use (10 atoms): 14 s on 4 vCPUs (AMD EPYC).", "r²SCAN single point, 5 runs (10 atoms): from 12 s (48 k-points, spin-polarised) to 19 s (160 k-points, spin-polarised, light settings) on 4 vCPUs (AMD EPYC), summing to 74 s.", "r²SCAN relaxation (10 atoms, 240 k-points, 4 steps): 11 s on 16 vCPUs (AMD EPYC).", "r²SCAN single point with band energies (10 atoms, 200 k-points, bands at 216 k-points): 12 s on 16 vCPUs (AMD EPYC).", "Together these used 12 vCPU-minutes."]}}